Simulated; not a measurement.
{"formula": "YNi2Sn2", "space_group": "P4/nmm", "property": "optical response and colour of a metal", "method": {"name": "r²SCAN", "program": "dft", "known_error": "In our tests on 21 metals, its reflectance near 633 nm missed the measured one by 4 percentage points in the median, but by 19 to 28 in copper, TiN and AuAl₂, and in an earlier test by 38 in VN."}, "notes": ["The spectrum is that of independent particles, without local fields or spin–orbit coupling. The free electrons' damping isn't calculated, but taken as 0.1 eV. The transitions between bands are smeared by 0.1 eV, and their lifetimes, which would smooth peaks and dips, are left out.", "A reflectance is a flat surface's at normal incidence, and the colour is that of its mirror reflection in daylight. They and ε are means over polarisations. The film is free-standing and has that mean ε, and the sunlight is AM1.5G. The sphere is far smaller than the wavelength, and a value for a range is a mean over photon energy. The dip is the lowest clear local minimum from 390 to 750 nm, and its place is only rough.", "The lowest plasmon is taken as the first energy at which ε₁ rises through zero with an ε₂ under 2, or under 5 if that zero is sharp. The strongest peak of energy loss can lie far higher. Over 8 eV ε₁ often grazes zero, so the plasmon can be many eV wide, and another zero could have counted. Its energy hasn't been tested against measurement."], "caution": "The crystal's structure or ground state is in some doubt; see the notes after the results.", "values": {"unscreened_plasma_energy_of_free_electrons_eV": 4.86, "least_unscreened_plasma_energy_over_polarisations_eV": 4.62, "polarisation_of_plasmon_and_onset": "none, as they are those of the mean ε", "lowest_plasmon_eV": 14.76, "interband_onset_eV": null, "reflectance_percent": {"450 nm": 39, "550 nm": 43, "633 nm": 45, "650 nm": 48}, "permittivity_at_633_nm": {"ε1": -1.1, "ε2": 11}, "dip_in_reflectance": {"wavelength_nm": 480, "reflectance_percent": 38}, "interband_ε2": {"0.5 eV": 49, "0.75 eV": 31, "1 eV": 20, "1.25 eV": 17, "1.5 eV": 15, "2 eV": 11, "3 eV": 12, "5 eV": 9.1}, "plasmonic_quality_−ε1/ε2_at_633_nm": 0.1, "colour_CIELAB": {"L*": 71, "a*": 1, "b*": 4, "C*": 4}, "sunlight_absorbed_by_an_opaque_piece_percent": 44, "daylight_through_a_10_nm_film_percent": 38, "width_of_hyperbolic_range_eV": 0.0, "absorption_of_a_small_sphere_in_water_um2_per_um3": {"400 to 700 nm": 19, "700 to 1350 nm": 7.9}, "mean_interband_ε2_from_800_to_2500_nm": 24}, "structure": {"origin_choice": 2, "cell": {"a": 4.345, "c": 10.106}, "sites": [["Y", "2c", 0.25, 0.25, 0.2366], ["Ni", "2a", 0.75, 0.25, 0], ["Ni", "2c", 0.25, 0.25, 0.6297], ["Sn", "2b", 0.75, 0.25, 0.5], ["Sn", "2c", 0.25, 0.25, 0.8735]], "relaxed_in": "r²SCAN", "starting_structure": "a calculated one from the Open Quantum Materials Database"}, "ground_state": {"method": "r²SCAN", "program": "dft", "energy_above_hull_meV_per_atom": 14, "magnetic_order": "none"}, "notes_on_the_results": {"notes": ["The free electrons' plasma energy is 4.86 eV (5.0 across c and 4.6 along c). The mean ε₁ first rises through zero at 2.01 eV, but with an ε₂ of 11 that is too damped to count as a plasmon. The lowest zero that is sharp, or has little loss, is the plasmon at 14.76 eV.", "Up to 8 eV, the mean ε₂ of the transitions between bands has a local peak of 12 at 3.0 eV. It is already over 1 at 0.3 eV, the lowest energy that is looked at, so no onset is given. A clear window, in which it stays under 1 just above the plasmon, is looked for only where the plasmon lies under 5 eV.", "At 633 nm, depending on the polarisation, it reflects 48% across c and 41% along c, a contrast of 7 points.", "The absorption of a small sphere of it in water has no strong, clear peak between 0.5 and 5 eV, but rises to 53 μm² per μm³ by 5 eV. The sphere's plasmon needs ε₁ near −3.5 and a small ε₂.", "From 3.80 eV to 4.33 eV, ε₁ is negative for one polarisation and positive for another, and that is the widest of several such stretches. But to count as hyperbolic it has to be larger in size than ε₂ in both, and no such range is 0.05 eV wide. Within that stretch it comes nearest at 4.12 eV, where ε is 1.5 + 12i across c and −1.2 + 10i along c.", "The remaining notes are on the crystal's structure and ground state.", "Learned potentials relaxed some other structures of this formula and put them higher, and DFT didn't calculate them, so one may still be lower."]}, "run_times": {"this_property": ["r²SCAN single point with independent-particle optics (10 atoms, 294 k-points, 147-point k-mesh for the optics, 164 bands, k·p interpolation between the k-points): 1.8 min on 4 vCPUs (AMD EPYC)."]}}